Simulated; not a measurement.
{"guest": "Ga", "face": "Co(0001)", "about": "Ga in place of Co, from the face inwards. That bears on whether it gathers at the face of a growing film of Co, or is buried in it.", "method": "Plane-wave PAW DFT in VASP 6.6.1, with its usual datasets at 450 eV. rev-vdW-DF2 made the structures, from the proposals of the learned potential PET-MAD. RPBE, BEEF-vdW and r²SCAN+rVV10 are single points on those, with all lengths scaled to each one's own lattice. The face is an ideal one, in a small cell with no other defect, and energies are electronic unless they say otherwise. The slab is Co54, 10.0 Å thick with its lowest 18 atoms held, in a cell of 0.48 nm² by 23.5 Å. Its k-mesh is 3×3 for structures and 5×5 for energies, which are extrapolated from a Gaussian smearing of 0.2 eV, and have a dipole correction. The slab is a ferromagnet in every run, and rev-vdW-DF2's nonlocal term has its form for spin. Against rev-vdW-DF2's, lengths are +1.7% in RPBE, +1.2% in BEEF-vdW, -0.2% in r²SCAN+rVV10. The guest is counted from GaH3 less 3/2 H2, in the gas, and the atom that it replaces from ferromagnetic solid Co.", "search": "One Co atom was replaced in each of 3 of its planes. At each site, PET-MAD relaxed 32 starts up to 1.5 Å off the site, and DFT the lowest one or two that stayed within 2.4 Å of it and left the other atoms on theirs. Any structure in which whole planes of the film had slid was set aside, even if lower, since these values are for the unfaulted film. The guest may be lower between the atoms, on top of the face, or where a neighbour has filled the site, none of which is sought here, and nor is any barrier.", "known_errors": ["Our check against measurements, mostly quoted ones, had only lone atoms in pure metals, with no halogen and only two on a lattice site. It added the interstitials' zero-point energies. For the deepest H's energy against the enthalpy of solution in the bulk, in 14 cases (H), rev-vdW-DF2 was off by a mean 0.11 eV (24% of their mean size), and by 21% in the changes between them, which met our mark. The first figure is 42% in RPBE, 52% in BEEF-vdW and 23% in r²SCAN+rVV10. For the face's state against the deepest, beside the enthalpy of segregation, in 15 cases (C, S, Si and H), rev-vdW-DF2 was off by a mean 0.29 eV (23% of their mean size), and by 56% in the changes between them, which missed our mark. The first figure is 25% in RPBE, 25% in BEEF-vdW and 30% in r²SCAN+rVV10. Those on a lattice site were off by 0.70 eV (50%) and 0.75 eV (79%), against measurements that we had marked beforehand as weak.", "In random samples, the differences between a case's states and tops moved by a mean 0.01 eV (1% of their mean size) and at most 0.10 eV, in 174 cases, with two more k-points each way in rev-vdW-DF2. Lone atoms' formation energies then moved by a mean 0.01 eV (1% of their mean size) and at most 0.14 eV, in 171 cases. The Bader charges' grid wasn't tested.", "Our DFT code, a second code with its own datasets, differed on the energies between states and tops by a mean 0.02 eV (1% of their mean size) and at most 0.14 eV, in 122 cases, and in r²SCAN+rVV10 by a mean 0.02 eV (1% of their mean size) and at most 0.15 eV, in 122 cases. It didn't repeat the formation energies.", "On lattice sites, a larger slab moved those differences in rev-vdW-DF2 by a mean 0.11 eV (13% of their mean size) and at most 0.53 eV, in 18 cases, and the formation energies by a mean 0.09 eV (5% of their mean size) and at most 0.59 eV, in 20 cases.", "Between the atoms, a larger slab moved those differences in rev-vdW-DF2 by a mean 0.08 eV (4% of their mean size) and at most 0.37 eV, in 9 cases, and the formation energies by a mean 0.05 eV (4% of their mean size) and at most 0.20 eV, in 9 cases.", "With three times the starts, on the same potential, 1 of 119 states and 1 of 15 tops were new or over 0.05 eV lower."], "sites": [{"site_under_the_outermost_atoms_Å": 0.0, "the_guest_lies": "in the site", "formation_energy_eV": {"rev-vdW-DF2": -2.73, "RPBE": -2.23, "BEEF-vdW": -2.46, "r²SCAN+rVV10": -2.65, "range": "0.50 eV, 20% of their mean size", "signs": "agree"}, "energy_over_that_at_4.0_Å_eV": {"rev-vdW-DF2": -0.88, "RPBE": -0.81, "BEEF-vdW": -0.84, "r²SCAN+rVV10": -0.85, "range": "0.07 eV, 8% of their mean size", "signs": "agree"}, "in_rev-vdW-DF2": {"move_off_the_site_Å": 0.35, "height_over_the_clean_face's_outermost_atoms_Å": 0.35, "nearest_neighbours_Å": {"Co": [2.52, 2.52, 2.52, 2.52, 2.52, 2.52, 2.71, 2.71, 2.71]}, "bader_charge_e": 0.14, "largest_move_of_a_film_atom_Å": 0.03, "change_of_the_cell's_moment_μB": -2.6, "it_and_its_neighbours_Å": "Ga 0.00 0.00 0.35; Co -2.50 0.00 -0.01; Co -1.25 2.16 -0.01; Co 1.25 2.16 -0.01; Co -1.25 -2.16 -0.01; Co 2.50 0.00 -0.01; Co 1.25 -2.16 -0.01; Co -1.23 0.71 -1.96; Co 1.23 0.71 -1.96; Co 0.00 -1.42 -1.96"}}, {"site_under_the_outermost_atoms_Å": 1.9, "the_guest_lies": "in the site", "formation_energy_eV": {"rev-vdW-DF2": -1.71, "RPBE": -1.26, "BEEF-vdW": -1.47, "r²SCAN+rVV10": -1.63, "range": "0.45 eV, 30% of their mean size", "signs": "agree"}, "energy_over_that_at_4.0_Å_eV": {"rev-vdW-DF2": 0.14, "RPBE": 0.16, "BEEF-vdW": 0.15, "r²SCAN+rVV10": 0.18, "range": "0.04 eV, 25% of their mean size", "signs": "agree"}, "in_rev-vdW-DF2": {"move_off_the_site_Å": 0.02, "height_over_the_clean_face's_outermost_atoms_Å": -1.96, "nearest_neighbours_Å": {"Co": [2.49, 2.49, 2.49, 2.49, 2.49, 2.49, 2.51, 2.51, 2.51, 2.51, 2.51, 2.51]}, "bader_charge_e": 0.27, "largest_move_of_a_film_atom_Å": 0.07, "change_of_the_cell's_moment_μB": -3.1, "it_and_its_neighbours_Å": "Ga 0.00 0.00 -1.96; Co 0.00 1.45 0.06; Co 1.26 -0.73 0.06; Co -1.26 -0.73 0.06; Co 1.25 -0.72 -3.99; Co -1.25 -0.72 -3.99; Co 0.00 1.44 -3.99; Co -1.26 -2.17 -1.93; Co 1.26 -2.17 -1.93; Co -2.51 0.00 -1.93; Co 2.51 0.00 -1.93; Co 1.25 2.17 -1.93; Co -1.25 2.17 -1.93"}}, {"site_under_the_outermost_atoms_Å": 4.0, "the_guest_lies": "in the site", "formation_energy_eV": {"rev-vdW-DF2": -1.85, "RPBE": -1.41, "BEEF-vdW": -1.62, "r²SCAN+rVV10": -1.8, "range": "0.44 eV, 26% of their mean size", "signs": "agree"}, "in_rev-vdW-DF2": {"move_off_the_site_Å": 0.03, "height_over_the_clean_face's_outermost_atoms_Å": -3.94, "nearest_neighbours_Å": {"Co": [2.5, 2.5, 2.5, 2.51, 2.51, 2.51, 2.51, 2.51, 2.51, 2.51, 2.51, 2.51]}, "bader_charge_e": 0.24, "largest_move_of_a_film_atom_Å": 0.06, "change_of_the_cell's_moment_μB": -3.0, "it_and_its_neighbours_Å": "Ga 0.00 0.00 -3.94; Co -1.25 0.72 -5.98; Co 0.00 -1.44 -5.98; Co 1.25 0.72 -5.98; Co -1.25 2.17 -3.95; Co -2.51 0.00 -3.95; Co 1.25 2.17 -3.95; Co -1.25 -2.17 -3.95; Co 1.25 -2.17 -3.95; Co 2.51 0.00 -3.95; Co -1.25 0.72 -1.89; Co 1.25 0.72 -1.89; Co 0.00 -1.44 -1.89"}}], "run_times": ["rev-vdW-DF2 single points on a crystal at several volumes in VASP (2 atoms): 432 s on 16 vCPUs (AMD EPYC).", "RPBE single points on a crystal at several volumes in VASP (2 atoms): 76 s on 16 vCPUs (AMD EPYC).", "BEEF-vdW single points on a crystal at several volumes in VASP (2 atoms): 399 s on 16 vCPUs (AMD EPYC).", "r²SCAN+rVV10 single points on a crystal at several volumes in VASP (2 atoms): 214 s on 16 vCPUs (AMD EPYC).", "a search with the learned potential PET-MAD, 4 runs (54 atoms): 45 to 64 s each on 16 vCPUs (AMD EPYC).", "rev-vdW-DF2 relaxation of a slab in VASP, with the learned potential PET-MAD choosing the steps, 5 runs (54 atoms): 1,895 to 3,076 s each on 16 vCPUs (AMD EPYC, Intel Xeon).", "rev-vdW-DF2 single point on a slab in VASP, with Bader's charges by critic2, 4 runs (54 atoms): 1,948 to 3,983 s each on 16 vCPUs (AMD EPYC, Intel Xeon).", "RPBE, BEEF-vdW and r²SCAN+rVV10 single points on a slab in VASP, 4 runs (54 atoms): 8,213 to 9,810 s each on 16 vCPUs (AMD EPYC, Intel Xeon).", "rev-vdW-DF2 relaxation of a molecule, and its single points in four functionals, in VASP, 2 runs (2 to 4 atoms): 132 to 321 s each on 16 vCPUs (AMD EPYC)."]}